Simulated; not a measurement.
{"formula": "Ga3AlSb4", "space_group": "P-43m", "property": "shifts of the vibrations at Γ with pressure", "method": {"name": "harmonic modes at Γ, from force constants by displacements in r²SCAN+rVV10, in cells with 2% less and more volume, with the shape and atoms relaxed", "program": "The DFT code, with our own scripts for the modes and their slopes", "known_error": "In our tests on 14 insulators without moments, half of 62 measured slopes, all under 10 cm⁻¹ per GPa, were met within 0.4, and nine in ten within 1.1."}, "notes": ["A Grüneisen parameter is −d ln ν/d ln V, and a slope is that times the frequency over the bulk modulus, both at zero pressure and 0 K.", "In our tests, two codes' Grüneisen parameters differed by up to 0.15 for lines above 170 cm⁻¹, and mostly by up to 0.4 for those from 90 to 150, and none under 90 was compared. For a line near 90 cm⁻¹ that pressure softens fast, they were −5.9 and −4.4.", "Polar modes are taken at their transverse frequencies.", "The values leave out spin–orbit coupling.", "The remaining notes are on the crystal's structure and ground state.", "Without spin–orbit coupling, a narrow gap in r²SCAN+rVV10 of a compound of Sb, Te, Hg or Tl can be too wide as well as too narrow.", "With spin–orbit coupling a gap in r²SCAN+rVV10 is usually too narrow, so it needn't be nearer the real one than the gap without."], "values": {"highest_mode_slope_cm-1_per_GPa": 7.2, "highest_mode_gruneisen_parameter": 1.27, "least_gruneisen_parameter_of_modes_from_50_cm-1": -1.9, "modes": [{"frequency_cm-1": 56, "symmetry": "T1", "allowed_in": "neither Raman nor infrared", "gruneisen_parameter": -1.9, "slope_cm-1_per_GPa": -1.9, "kinetic_energy_and_motion": "Sb 58%, Ga 42%"}, {"frequency_cm-1": 63, "symmetry": "T2", "allowed_in": "Raman and infrared", "gruneisen_parameter": -1.7, "slope_cm-1_per_GPa": -1.9, "kinetic_energy_and_motion": "Sb 69%, Ga 21%"}, {"frequency_cm-1": 159, "symmetry": "E", "allowed_in": "Raman", "gruneisen_parameter": 1.2, "slope_cm-1_per_GPa": 3.5, "kinetic_energy_and_motion": "Sb 100%"}, {"frequency_cm-1": 163, "symmetry": "A1", "allowed_in": "Raman", "gruneisen_parameter": 1.2, "slope_cm-1_per_GPa": 3.4, "kinetic_energy_and_motion": "Sb 100%"}, {"frequency_cm-1": 207, "symmetry": "T1", "allowed_in": "neither Raman nor infrared", "gruneisen_parameter": 1.72, "slope_cm-1_per_GPa": 6.3, "kinetic_energy_and_motion": "Ga 58%, Sb 42%; stretches Ga–Sb"}, {"frequency_cm-1": 208, "symmetry": "T2", "allowed_in": "Raman and infrared", "gruneisen_parameter": 1.39, "slope_cm-1_per_GPa": 5.1, "kinetic_energy_and_motion": "Ga 79%, Sb 21%; stretches Ga–Sb"}, {"frequency_cm-1": 220, "symmetry": "T2", "allowed_in": "Raman and infrared", "gruneisen_parameter": 1.24, "slope_cm-1_per_GPa": 4.9, "kinetic_energy_and_motion": "Ga 69%, Sb 30%; stretches Ga–Sb"}, {"frequency_cm-1": 320, "symmetry": "T2", "allowed_in": "Raman and infrared", "gruneisen_parameter": 1.27, "slope_cm-1_per_GPa": 7.2, "kinetic_energy_and_motion": "Al 86%; stretches Al–Sb"}], "bulk_modulus_GPa": 56}, "structure": {"cell": {"a": 6.119}, "sites": [["Ga", "3c", 0, 0.5, 0.5], ["Al", "1a", 0, 0, 0], ["Sb", "4e", 0.2507, 0.2507, 0.2507]], "relaxed_in": "r²SCAN+rVV10", "starting_structure": "an ordered model of a disordered alloy, made by putting other elements into a structure from the Materials Project or the Crystallography Open Database and relaxing it with the learned potential PET-OMat"}, "ground_state": {"method": "r²SCAN+rVV10", "program": "dft", "energy_above_hull_meV_per_atom": 2, "magnetic_order": "none"}, "notes_on_the_results": {"notes": ["A separate calculation of its harmonic spectrum, by frozen waves, found no imaginary mode at its own wavevectors."]}, "run_times": {"this_property": ["r²SCAN+rVV10 relaxation in a fixed cell, 3 runs (8 atoms, 256 k-points): from 5 s (1 step) to 6 s (2 steps) on 16 vCPUs (AMD EPYC), summing to 17 s.", "r²SCAN+rVV10 finite-difference Γ-point phonons with their ground state, 4 runs (8 atoms): from 52 s (256 k-points) to 1.7 min (686 k-points) on 16 vCPUs (AMD EPYC), summing to 5.3 min.", "Together these used 90 vCPU-minutes."]}}